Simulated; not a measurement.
{"formula": "(H3O)Nd(SO4)2", "space_group": "P2_1/c", "property": "electric field gradients and quadrupole couplings", "method": {"name": "r²SCAN+rVV10", "program": "our DFT code", "known_error": "In our tests on 74 crystals, 83 quadrupole couplings of various elements lay typically 10% from the measured ones, and within 25% four times in five, though small ones can be far off."}, "notes": ["The gradients are for atoms at rest. Vzz is the tensor's principal value of largest size. A coupling is the size of eQVzz/h, for the isotope's tabulated quadrupole moment Q (Stone, IAEA, INDC(NDS)-0833, 2021). A site's number counts its element's sites in the structure's order.", "Our tests had no ²H. Where water or a CH₃, NH₃ or NH₄ group turns, a measured coupling is an average, and can be far smaller.", "Any hyperfine field from the 4f moments of Nd is left out.", "The remaining notes are on the crystal's structure and ground state.", "The crystal lies 7 meV per atom above another structure of this formula, one from Alexandria in space group P2_1/c too but with its atoms arranged differently.", "A real form can lie above another if it is made at high pressure or temperature. DFT can also misrank two forms, as r²SCAN puts rutile above anatase, and hcp Co above bcc.", "Nd is calculated as trivalent, with its 4f electrons held in the core, so their moment and levels are left out. Its PAW file is pslibrary's, regenerated with an added f projector that was set by agreement with VASP.", "The gap in r²SCAN+rVV10 is usually too narrow, but the 4f levels that are left out, above all Pr's and Tb's, can really lie inside a wide gap, and make the real one narrower still."], "caution": "Some of these results are doubtful; see the notes after them.", "values": {"sites": {"Nd": {"Vzz_1e21_V_per_m2": null}, "H1": {"Vzz_1e21_V_per_m2": 3.02, "asymmetry": 0.14, "isotope": "2H", "quadrupole_coupling_size_MHz": 0.209, "highest_NQR_line_MHz": 0.164}, "H2": {"Vzz_1e21_V_per_m2": 2.92, "asymmetry": 0.17, "isotope": "2H", "quadrupole_coupling_size_MHz": 0.202, "highest_NQR_line_MHz": 0.16}, "H3": {"Vzz_1e21_V_per_m2": 2.93, "asymmetry": 0.14, "isotope": "2H", "quadrupole_coupling_size_MHz": 0.202, "highest_NQR_line_MHz": 0.159}, "S1": {"Vzz_1e21_V_per_m2": -3.35, "asymmetry": 0.59, "isotope": "33S", "quadrupole_coupling_size_MHz": 5.62, "highest_NQR_line_MHz": 2.97}, "S2": {"Vzz_1e21_V_per_m2": -3.11, "asymmetry": 0.99, "isotope": "33S", "quadrupole_coupling_size_MHz": 5.21, "highest_NQR_line_MHz": 3.0}, "O1": {"Vzz_1e21_V_per_m2": 13.6, "asymmetry": 0.21, "Vzz_axis": "towards a neighbouring S", "isotope": "17O", "quadrupole_coupling_size_MHz": 8.43, "highest_NQR_line_MHz": 2.51}, "O2": {"Vzz_1e21_V_per_m2": 13.8, "asymmetry": 0.07, "Vzz_axis": "towards a neighbouring S", "isotope": "17O", "quadrupole_coupling_size_MHz": 8.52, "highest_NQR_line_MHz": 2.55}, "O3": {"Vzz_1e21_V_per_m2": 13.1, "asymmetry": 0.26, "Vzz_axis": "towards a neighbouring S", "isotope": "17O", "quadrupole_coupling_size_MHz": 8.11, "highest_NQR_line_MHz": 2.4}, "O4": {"Vzz_1e21_V_per_m2": 13.8, "asymmetry": 0.22, "Vzz_axis": "towards a neighbouring S", "isotope": "17O", "quadrupole_coupling_size_MHz": 8.54, "highest_NQR_line_MHz": 2.54}, "O5": {"Vzz_1e21_V_per_m2": 13.9, "asymmetry": 0.27, "Vzz_axis": "towards a neighbouring S", "isotope": "17O", "quadrupole_coupling_size_MHz": 8.58, "highest_NQR_line_MHz": 2.54}, "O6": {"Vzz_1e21_V_per_m2": 12.9, "asymmetry": 0.18, "Vzz_axis": "towards a neighbouring S", "isotope": "17O", "quadrupole_coupling_size_MHz": 8.01, "highest_NQR_line_MHz": 2.39}, "O7": {"Vzz_1e21_V_per_m2": 13.0, "asymmetry": 0.23, "Vzz_axis": "towards a neighbouring S", "isotope": "17O", "quadrupole_coupling_size_MHz": 8.05, "highest_NQR_line_MHz": 2.39}, "O8": {"Vzz_1e21_V_per_m2": 13.0, "asymmetry": 0.12, "Vzz_axis": "towards a neighbouring S", "isotope": "17O", "quadrupole_coupling_size_MHz": 8.07, "highest_NQR_line_MHz": 2.41}, "O9": {"Vzz_1e21_V_per_m2": -16.3, "asymmetry": 0.07, "Vzz_axis": "at 73° to the line to its nearest atom, an H", "isotope": "17O", "quadrupole_coupling_size_MHz": 10.1, "highest_NQR_line_MHz": 3.02}}}, "structure": {"cell": {"a": 8.597, "b": 6.967, "c": 10.619, "beta": 90.96}, "sites": [["Nd", "4e", 0.0586, 0.1688, 0.3456], ["H", "4e", 0.3525, 0.5304, 0.6601], ["H", "4e", 0.4105, 0.7443, 0.1297], ["H", "4e", 0.4667, 0.071, 0.8672], ["S", "4e", 0.1917, 0.6646, 0.3913], ["S", "4e", 0.2774, 0.3502, 0.0825], ["O", "4e", 0.1005, 0.5093, 0.323], ["O", "4e", 0.1326, 0.6781, 0.5199], ["O", "4e", 0.115, 0.0704, 0.5627], ["O", "4e", 0.1512, 0.6619, 0.8129], ["O", "4e", 0.2645, 0.1949, 0.1791], ["O", "4e", 0.3112, 0.2653, 0.9582], ["O", "4e", 0.3568, 0.6291, 0.392], ["O", "4e", 0.3836, 0, 0.6211], ["O", "4e", 0.4362, 0.628, 0.6662]], "relaxed_in": "r²SCAN+rVV10", "starting_structure": "a measured one from the Crystallography Open Database"}, "ground_state": {"method": "r²SCAN+rVV10", "program": "our DFT code", "energy_above_hull_meV_per_atom": 7, "magnetic_order_without_4f_moments": "none"}, "notes_on_the_results": {"notes": ["In 10²¹ V/m², Vzz comes out as −9.06 (asymmetry 0.72) at Nd. That isn't given as a value, since the 4f electrons are frozen as a round shell, which leaves out their own gradient.", "By Löwdin's projections, O4's p orbital along the axis of Vzz holds 1.44 electrons, and the two across it 1.79 each on average; O5's p orbital along the axis of Vzz holds 1.44 electrons, and the two across it 1.79 each on average; O9's p orbital along the axis of Vzz holds 1.93 electrons, and the two across it 1.50 each on average. These counts move charge from anions to cations, so they compare only between sites with like neighbours, and to about 0.03 electron. In our tests such counts followed large changes of a gradient, but not always those of about 10%.", "Where the asymmetry is near 1, Vzz's sign and axis say little.", "The remaining notes are on the crystal's structure and ground state.", "Its volume ends 7% smaller than in the measured structure from which it began. The calculation leaves out thermal and zero-point expansion.", "Started from a learned potential's guess instead, DFT relaxes the crystal into another form, with space group P2_1/c and 10.50 Å³ per atom, which is 12 meV per atom lower, and which the energy above the hull doesn't count."]}, "run_times": {"this_property": ["Our DFT code, r²SCAN+rVV10 single point with electric field gradients (60 atoms, 72 k-points): 28 s on 16 vCPUs (AMD EPYC).", "Our DFT code, r²SCAN+rVV10 single point (60 atoms, 72 k-points): 49 s on 16 vCPUs (AMD EPYC).", "Together these used 21 vCPU-minutes."]}}